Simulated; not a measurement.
{"formula": "NiFe5(PO4)6", "space_group": "P1", "property": "relaxed structure and formation energy", "method": {"name": "r²SCAN+U (U = 2.4 eV on Ni and 2.5 eV on Fe)", "program": "dft", "known_error": "On oxides and halides with a U in our tests, it missed measured formation enthalpies by 0.03 eV per atom and volumes by 1% on average. Its competing phases and elements may have used any of our builds. Put on one zero, their energies agreed within 0.13 meV per atom in nine of ten, but about one magnetic run in fifty ended in another state."}, "notes": ["A learned potential took the relaxation's first steps, and DFT finished it. No distortion of lower symmetry was looked for, except any that an order of spins or orbitals brings, so the crystal may be unstable against one.", "The hull is built from a list of measured and predicted phases of these elements, in the same method. Most of those were relaxed by a learned potential and then loosely by DFT, which in a few left the potential's cell as it was.", "The energies of the metals with a U, and of O₂, F₂ and Cl₂, each have a shift that is fitted to measured formation enthalpies.", "A label such as Fe1 counts that element's sites, in the structure's order.", "The formation energy is relative to Ni's fitted energy, Fe's fitted energy, black P (measured enthalpies usually start from red P or else from white P, which lies higher) and O₂'s fitted energy.", "A non-collinear magnetic order, of which none was calculated, may be lower.", "Its gap is called direct or indirect in the zone of the magnetic cell, which is twice as large as the crystal's primitive cell and folds its bands.", "In our tests on oxides, the gap in r²SCAN with a U missed measured ones by 0.5 eV on average, and was about as often too wide as too narrow.", "r²SCAN+U can choose the wrong magnetic order, or give one to a crystal that really has none.", "With a U, an order of the d orbitals can distort a crystal far more than it really does."], "caution": "Some of these results are doubtful; see the notes after them.", "structure": {"cell": {"a": 8.306, "b": 8.315, "c": 8.346, "alpha": 61.71, "beta": 62.09, "gamma": 62.06}, "sites": [["Ni", "1a", 0, 0, 0], ["Fe", "1a", 0.2096, 0.2013, 0.217], ["Fe", "1a", 0.3586, 0.3512, 0.3573], ["Fe", "1a", 0.5028, 0.4999, 0.505], ["Fe", "1a", 0.7107, 0.7057, 0.7131], ["Fe", "1a", 0.8544, 0.8556, 0.8615], ["P", "1a", 0.1051, 0.3991, 0.8108], ["P", "1a", 0.3051, 0.897, 0.6111], ["P", "1a", 0.4038, 0.8062, 0.1086], ["P", "1a", 0.606, 0.3046, 0.9103], ["P", "1a", 0.8078, 0.1017, 0.4058], ["P", "1a", 0.906, 0.6037, 0.3116], ["O", "1a", 0.0271, 0.2478, 0.8428], ["O", "1a", 0.1021, 0.9155, 0.763], ["O", "1a", 0.1074, 0.4466, 0.2993], ["O", "1a", 0.1793, 0.3435, 0.9696], ["O", "1a", 0.2487, 0.8561, 0.0325], ["O", "1a", 0.2622, 0.4074, 0.6114], ["O", "1a", 0.2977, 0.1001, 0.4561], ["O", "1a", 0.3417, 0.7454, 0.5358], ["O", "1a", 0.369, 0.9575, 0.1836], ["O", "1a", 0.4148, 0.602, 0.2646], ["O", "1a", 0.4502, 0.2931, 0.1111], ["O", "1a", 0.4629, 0.8442, 0.6868], ["O", "1a", 0.5276, 0.3591, 0.7544], ["O", "1a", 0.6041, 0.2584, 0.4229], ["O", "1a", 0.6088, 0.788, 0.9562], ["O", "1a", 0.689, 0.4531, 0.8702], ["O", "1a", 0.7485, 0.5305, 0.3563], ["O", "1a", 0.7558, 0.1009, 0.9226], ["O", "1a", 0.792, 0.9474, 0.6108], ["O", "1a", 0.8486, 0.0336, 0.2495], ["O", "1a", 0.8643, 0.6766, 0.4667], ["O", "1a", 0.9204, 0.7574, 0.109], ["O", "1a", 0.9545, 0.602, 0.7978], ["O", "1a", 0.9623, 0.1756, 0.3678]], "relaxed_in": "r²SCAN+U (U = 2.4 eV on Ni and 2.5 eV on Fe)", "before_relaxation": {"source": "a calculated one from the Materials Project", "space_group": "R3", "cell": {"a": 8.682, "c": 20.32}, "sites": [["Ni", "3a", 0, 0, 0], ["Fe", "3a", 0, 0, 0.1418], ["Fe", "3a", 0, 0, 0.2891], ["Fe", "3a", 0, 0, 0.497], ["Fe", "3a", 0, 0, 0.6434], ["Fe", "3a", 0, 0, 0.7906], ["P", "9b", 0.0362, 0.3694, 0.5609], ["P", "9b", 0.0356, 0.6671, 0.0601], ["O", "9b", 0.0072, 0.1754, 0.5709], ["O", "9b", 0.0074, 0.2063, 0.9565], ["O", "9b", 0.0101, 0.8309, 0.0724], ["O", "9b", 0.0138, 0.8089, 0.455], ["O", "9b", 0.1407, 0.4623, 0.4987], ["O", "9b", 0.1413, 0.6795, 0.9983], ["O", "9b", 0.1651, 0.489, 0.8818], ["O", "9b", 0.1663, 0.6777, 0.3819]]}}, "values": {"formation_energy_eV_per_atom": -2.08, "energy_above_hull_meV_per_atom": 71, "band_gap_eV": 0.28, "gap_is_direct": true, "least_direct_gap_eV": 0.28, "density_g_per_cm3": 3.54, "volume_Å3_per_atom": 11.82, "magnetic_order": "antiferromagnetic", "kind_of_order_is_decided_in_this_method": false, "net_moment_μB_per_formula_unit": 0.0, "dimensions_of_bonding": 3, "is_polar": true, "nearest_neighbours_Å": {"P–O": 1.5, "Fe–O": 1.89, "Ni–O": 1.9}, "neighbours": {"Ni": "6 O at 1.90 to 2.09 Å [NiO₆ octahedron, angles 76 to 102°]", "Fe1, Fe3 and Fe4": "6 O at 1.89 to 2.12 Å [FeO₆ octahedron, uneven bonds, angles 74 to 105°]", "Fe2 and Fe5": "6 O at 2.03 to 2.10 Å [FeO₆ octahedron, angles 76 to 105°]", "P1, P2, P3, P4, P5 and P6": "4 O at 1.50 to 1.57 Å", "O1, O5 and O20": "1 P at 1.50 to 1.54 Å and 1 Ni at 1.90 to 1.94 Å (P–O–Ni 145 to 153°)", "O2, O18 and O22": "1 P at 1.55 Å, 1 Fe at 2.03 to 2.07 Å and 1 Ni at 2.07 to 2.09 Å", "O3, O6, O7, O10, O11, O14, O15, O19 and O23": "1 P at 1.55 to 1.57 Å and 2 Fe at 2.04 to 2.12 Å", "O4, O8, O9, O12, O13, O16, O17, O21 and O24": "1 P at 1.50 to 1.52 Å and 1 Fe at 1.89 to 1.92 Å (P–O–Fe 145 to 155°)"}, "shortest_distances_of_other_pairs_Å": {"Ni–Fe": 2.87, "Fe–Fe": 2.94}, "lowest_mixture_of_other_formulas": [{"formula": "FePO4", "space_group": "P-1", "share_of_atoms": 0.833, "formation_energy_eV_per_atom": -2.197, "structure_is_from": "the Materials Project"}, {"formula": "Ni2P2O7", "space_group": "P2_1/c", "share_of_atoms": 0.153, "formation_energy_eV_per_atom": -2.1, "structure_is_from": "the Materials Project"}, {"formula": "O2", "share_of_atoms": 0.014}], "energy_above_that_mixture_meV_per_atom": 71}, "notes_on_the_results": {"notes": ["The crystal's relaxation began in space group R3 with 36 atoms in the primitive cell, and didn't keep that symmetry.", "Through its 6 O, Ni shares a face with 1 Fe, and corners with 6 P. Through their 6 O, Fe1, Fe3 and Fe4 each share a face with 1 Fe, and corners with 6 P. Through its 6 O, Fe2 shares faces with 2 Fe, and corners with 6 P. Through its 6 O, Fe5 shares faces with 1 Ni and 1 Fe, and corners with 6 P. Through its 4 O, each P shares corners with 1 Ni and 5 Fe.", "The FePO₄ in the mixture lies 17 meV per atom below a measured form, which is in space group P3_121 (COD 1518115).", "No other structure of this formula was found to lie lower.", "The magnetic order is undecided, since the runs disagree on how the lowest states rank.", "Against the structure on which the magnetic orders were first compared, the lowest one's relaxation shifts atoms by up to 0.13 Å.", "Occupations of the d shells' natural orbitals, out of 1 for each spin, with U = 2.5 eV on Fe and 2.4 eV on Ni: Ni, majority 1.00 × 3, 0.99 × 2 and minority 1.00 × 2, 0.66, 0.20, 0.18; Fe5, majority 1.00, 0.99 × 4 and minority 0.23, 0.22, 0.10, 0.09, 0.06; Fe4, majority 1.00, 0.99 × 4 and minority 0.22, 0.21, 0.11 × 2, 0.08; Fe3, majority 1.00, 0.99 × 3, 0.98 and minority 0.22, 0.21, 0.11 × 2, 0.08. Other sites are left out.", "The electrons with a U may settle in several states, and this is the lowest that a search found in this cell. The orbitals with a U have less symmetry than the starting structure, and the atoms were free to follow."]}, "run_times": {"relaxation_and_ground_state": ["The learned potential PET-OMat, first guess at the structure, which DFT may not use (36 atoms): 13 s on 4 vCPUs (AMD EPYC).", "r²SCAN+U single point, 65 runs (spin-polarised): from 10 s (36 atoms, 50 k-points, light settings) to 4.4 min (72 atoms, 60 k-points) on 16 vCPUs (AMD EPYC), summing to 48 min.", "r²SCAN+U search for the lowest filling of the orbitals, 2 runs (36 atoms, spin-polarised, light settings): 4.2 min (9 k-points) and 8.8 min (8 k-points) on 4 vCPUs (AMD EPYC).", "r²SCAN+U search for the lowest filling of the orbitals (72 atoms, 4 k-points, spin-polarised, light settings): 65 s on 16 vCPUs (AMD EPYC).", "r²SCAN+U relaxation, 6 runs (spin-polarised): from 69 s (36 atoms, 98 k-points, 7 steps) to 13 min (72 atoms, 60 k-points, 14 steps) on 16 vCPUs (AMD EPYC), summing to 29 min.", "r²SCAN+U single point, 3 runs: from 43 s (36 atoms, 50 k-points, light settings) to 9.2 min (72 atoms, 108 k-points, spin-polarised) on 16 vCPUs (AMD EPYC), summing to 13 min.", "r²SCAN+U relaxation (72 atoms, 49 k-points, spin-polarised, 8 steps): 13 min on 16 vCPUs (AMD EPYC).", "r²SCAN+U single point with band energies, 2 runs (72 atoms, 60 k-points, spin-polarised): 3.5 min (bands at 39 k-points) and 4.6 min (bands at 125 k-points) on 16 vCPUs (AMD EPYC).", "Together these used 31 vCPU-hours."]}}